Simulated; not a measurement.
{"formula": "TlUSbO6", "space_group": "Imma", "property": "band gap", "method": {"name": "HSE06, without phonons or spin–orbit coupling, but for the values that name the coupling", "program": "dft", "known_error": "In our three tests on gaps that end in an empty f level, HSE06 without spin–orbit coupling lay 0 to 1.1 eV above the measured optical gap."}, "notes": ["The change that spin–orbit coupling makes to the gap is from HSE06 made self-consistent with it.", "Coordinates of k are in the reciprocal axes of the conventional cell."], "structure": {"cell": {"a": 7.35, "b": 7.9, "c": 10.759}, "sites": [["Tl", "4e", 0, 0.25, 0.5582], ["U", "4a", 0, 0, 0], ["Sb", "4c", 0.25, 0.25, 0.25], ["O", "4e", 0, 0.25, 0.3157], ["O", "4e", 0, 0.25, 0.9344], ["O", "16j", 0.1982, 0.0729, 0.1242]], "relaxed_in": "r²SCAN", "starting_structure": "a calculated one from the Alexandria database"}, "values": {"band_gap_eV": 3.34, "gap_type": "indirect", "valence_top_at": "zone-boundary point k = (0, 0.5, 0.5)", "conduction_bottom_at": "zone-boundary point k = (0, 0, 1)", "least_direct_gap_eV": 3.41, "least_direct_gap_at": "zone-boundary point k = (0, 0, 1)", "band_gap_with_spin_orbit_eV": 3.22, "gap_type_with_spin_orbit": "direct, or nearly so", "least_direct_gap_with_spin_orbit_eV": 3.22}, "ground_state": {"method": "r²SCAN", "program": "dft", "energy_above_hull_meV_per_atom": 12, "band_gap_eV": 2.01, "band_gap_with_spin_orbit_eV": 1.71, "magnetic_order": "none"}, "run_times": {"this_property": ["HSE06 single point with band energies, 2 runs (18 atoms): 38 s (16 k-points, bands at 2 k-points) and 2.1 min (3×3×3 k-mesh, bands at 6 k-points) on 16 vCPUs (Intel Xeon).", "HSE06+SOC single point with band energies (18 atoms, 16 k-points, bands at 2 k-points): 2.1 min on 32 vCPUs (Intel Xeon).", "Together these used 1.8 vCPU-hours."]}}